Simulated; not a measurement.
{"film": "amorphous Ga–Zn oxide (Ga:Zn = 2:1)", "defect": "an oxygen vacancy", "method": "Plane-wave PAW DFT in VASP 6.6.1, with the potentials In_d, Ga_d_GW, Zn, O and H, at 450 eV, in a periodic amorphous cell of about 72 metal atoms, made self-consistent at the one k-point (¼, ¼, ¼). Each run begins with a rough one in PBEsol, which in a charged cell gives a BRMIX warning, as it starts from neutral atoms. Every run is a single point at a structure that r²SCAN relaxed in our DFT code, in a cell that a learned potential had quenched. A defect's structure is a minimum from a search about one site. It needn't be the lowest there, nor its charge the stable one. The cell has one defect for about 100 O, and a uniform background cancels any charge. Its O are matched to the perfect film's by the least movement, which also names any vacant site, and a distance from the defect is from the nearest of that site and its H. r²SCAN and LAK are meta-GGAs, and HSE06 is a screened hybrid. A quadrupole coupling, as NMR sees it, is C_Q = eQV_zz/h, where V_zz is the largest principal value in size of the electric field gradient at the nucleus, with the atoms at rest and no spin. η is that tensor's asymmetry, from 0 to 1, and near 1 the sign of C_Q means little. Q is 2.85783 for ²H, −25.58 for ¹⁷O, 772 for ¹¹⁵In, 107 for ⁷¹Ga and 122 for ⁶⁷Zn, in mb (Pyykkö, Mol. Phys. 116, 1328, 2018), the last good to 8%. The cores are frozen, so their polarisation is left out. The atoms described are any H, any hydroxyl's O, the nearest metal to any H on metal and, where electrons are trapped, the nearby metal or pair of metals whose spheres gain most s electrons in r²SCAN. Beside an H, those must also match the metals that hold the electrons in our DFT code. If that leaves no O or no metal, the most changed one is added, which is that within 4 Å whose 1s level the defect moves most, up or down. In, Ga and Zn count as bonded to O within 2.65, 2.35 and 2.5 Å, and to H within 2.45, 2.2 and 2.25, and H to O within 1.3.", "film's_making": "The film is modelled by 8 cubic, periodic and stoichiometric cells of 168 atoms, with no surface and no hydrogen of their own. A learned potential cooled each from a melt, at 10 K/ps from 1,900 to 700 K, at no pressure. r²SCAN relaxed the cells to zero pressure, though a cube keeps a shear stress of about 1 GPa, and aged them: it put a vacancy (neutral, and +2) or a proton at each O, or a hydride beside each metal atom, relaxed, undid that and relaxed again, and kept any form that was over 0.04 eV lower with no O–O or metal–metal bond. A wider search can still find lower ones. A sputtered or ALD film isn't made so, and its structure may differ.", "known_errors": "Against PySCF's r²SCAN with all electrons in 11 small molecules, the gradients at In, Ga and Zn were on average 10 to 12% too small with the usual potentials, and 2 to 4% with semicore ones, which free the next s and p shells. With either they were about 4% too small at O, and 3% too large at H. In four cells of amorphous InGaZnO₄, semicore potentials raised In's by 10%, Ga's by 9% and Zn's by 4%. No value here is corrected for that. In five defects' cells with the usual potentials, a cutoff of 600 eV or four k-points moved an element's in r²SCAN by under 1% on average. No larger cell was tried, and no second code has repeated a film.", "lab_check": "Against seven measured couplings of Zn, Ga and O in crystalline oxides and hydroxides, r²SCAN's median miss was 20%, which misses our bar of 15%, LAK's 20% and HSE06's 18%. r²SCAN's were 20 to 26% too small at three Ga, 43% at the one Zn, and up to 17% too large at three O. With semicore potentials, which we tried afterwards, its median miss was 18%. We found none at In or H, or in a film.", "series": "Quadrupole couplings: oxygen vacancies in amorphous Ga–Zn oxide (Ga:Zn = 2:1)", "cell": {"name": "cell 8, site 148", "atoms_with_no_defect": "Ga48 Zn24 O96", "side_Å": 12.94, "film's_density_g/cm³": 5.08}, "charge": "+2", "metals_about_the_vacant_site_in_the_perfect_film": "Ga2Zn", "atoms_within_4_Å_of_the_defect_or_described_below,_by_their_numbers_in_this_cell,_xyz_in_Å": "the vacant site: 0.00 0.00 0.00; O 78: 0.84 -0.78 -1.62; Ga 31: -0.66 0.16 -2.17; Zn 49: 1.88 -1.31 -0.06; Ga 40: -2.29 -0.70 0.34; O 94: -2.18 0.47 -1.09; O 163: -1.68 -0.16 2.00; O 81: 1.01 -2.67 0.86; O 124: -1.91 -2.37 -0.41; O 158: -0.14 3.00 -0.63; O 115: 0.02 2.22 2.14; Ga 32: -0.22 0.48 3.08; O 140: 1.44 -0.18 2.83; Ga 28: 1.04 3.14 0.87; Zn 62: 2.91 0.72 1.82; Zn 57: -0.47 -3.51 -0.06; O 112: 3.49 -0.56 0.43; O 166: 2.66 2.28 0.70; O 141: -0.62 1.65 -3.18; Ga 16: 0.53 -2.20 -2.86; O 130: -1.00 -1.26 -3.35; Zn 54: -1.85 3.45 -0.02; Ga 15: 0.25 3.11 -2.43", "nuclei": [{"nucleus": "¹⁷O of atom 78", "is": "the most changed O within 4 Å", "neighbours_(and_how_many_O_each_metal_has)": "Ga at 1.85 Å (4 O), Ga at 1.92 Å (4 O), Zn at 1.95 Å (3 O)", "from_the_defect_Å": 1.98, "in_the_perfect_film": "Ga at 1.84 Å (4 O), Zn at 1.95 Å (4 O), Ga at 1.96 Å (5 O)", "moved_from_there_Å": 0.67, "in_the_perfect_film_in_r²SCAN": {"C_Q_MHz": 2.57, "η": 0.54}, "C_Q_MHz": {"r²SCAN": 5.5, "LAK": 5.18, "HSE06": 5.69}, "η": {"r²SCAN": 0.5, "LAK": 0.51, "HSE06": 0.49}}, {"nucleus": "⁶⁷Zn of atom 49", "is": "the most changed metal within 4 Å", "neighbours": "O at 1.85, 1.85 and 1.95 Å; nearest metal Zn at 2.96 Å", "from_the_defect_Å": 2.29, "in_the_perfect_film": "O at 1.91, 1.91, 1.95 and 2.09 Å; nearest metal Ga at 3.02 Å", "moved_from_there_Å": 0.34, "in_the_perfect_film_in_r²SCAN": {"C_Q_MHz": 31.6, "η": 0.15}, "C_Q_MHz": {"r²SCAN": 57.8, "LAK": 58.6, "HSE06": 58.0}, "η": {"r²SCAN": 0.36, "LAK": 0.35, "HSE06": 0.4}}], "other_atoms_within_4_Å": {"columns": "the atom (and its neighbours), its distance from the defect in Å, C_Q in MHz in the perfect film in r²SCAN, the same here in r²SCAN, LAK and HSE06, and η here in r²SCAN", "rows": ["Ga 31 (4 O, was 5 O) 2.28 14.9 -19.7 -19.7 -20.6 0.75", "Ga 40 (4 O) 2.42 13.7 13.2 13.2 13.4 0.44", "O 94 (Ga3) 2.48 4.37 5.44 5.11 5.61 0.29", "O 163 (Ga3) 2.62 5.25 6.52 6.10 6.72 0.46", "O 81 (GaZn2) 2.98 -3.84 -3.74 -3.49 -3.90 0.92", "O 124 (Ga2Zn) 3.07 4.55 4.35 4.05 4.49 0.62", "O 158 (Ga2Zn) 3.07 5.71 5.46 5.09 5.63 0.36", "O 115 (Ga2Zn) 3.09 4.47 -5.56 -5.22 -5.80 0.86", "Ga 32 (5 O, was 4 O) 3.13 -14.5 -15.6 -15.6 -16.1 0.30", "O 140 (Ga2Zn) 3.18 5.99 5.26 4.87 5.45 0.11", "Ga 28 (4 O) 3.42 19.1 17.4 17.4 18.1 0.26", "Zn 62 (4 O) 3.51 10.9 12.9 13.0 13.0 0.62", "Zn 57 (4 O) 3.54 -26.7 -22.2 -22.3 -22.8 0.33", "O 112 (GaZn2) 3.56 4.93 4.83 4.58 4.95 0.35", "O 166 (GaZn3, was GaZn2) 3.58 4.06 3.50 3.24 3.64 0.48", "O 141 (Ga2Zn) 3.64 5.58 5.48 5.09 5.66 0.25", "Ga 16 (4 O) 3.65 12.5 20.9 20.9 21.5 0.56", "O 130 (Ga3) 3.72 6.07 5.94 5.49 6.14 0.33", "Zn 54 (3 O) 3.92 49.8 52.7 53.2 53.4 0.38", "Ga 15 (4 O) 3.96 -7.6 -11.5 -11.5 -12.1 0.71"]}, "run_times": ["r²SCAN ground state, with core levels and field gradients, in VASP, 2 runs (167 to 168 atoms): 559 to 736 s each on 16 vCPUs (AMD EPYC).", "LAK ground state, with core levels and field gradients, in VASP (167 atoms): 646 s on 16 vCPUs (Intel Xeon).", "HSE06 ground state, with core levels and field gradients, in VASP (167 atoms): 3,076 s on 16 vCPUs (AMD EPYC)."]}